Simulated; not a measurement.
{"formula": "CsNaSeCl6", "space_group": "P312", "property": "band gap", "method": {"name": "HSE06, without phonons or spin–orbit coupling, but for the values that name the coupling", "program": "dft", "known_error": "In our tests on 150 semiconductors to which it gave 1 to 4 eV, HSE06 missed the measured gap by 0.3 eV on average, and was up to about 1 eV too narrow in ionic ones."}, "notes": ["HSE06's band edges were sought on its k-mesh, at points where the ground state's bands lie at or near their edges, and where its own levels pointed to a narrower gap. So a place that symmetry doesn't fix is usually taken from those bands, and is only rough.", "The change that spin–orbit coupling makes to the gap is from HSE06 made self-consistent with it.", "In our tests on 16 gaps under 4 eV, HSE06 with the coupling was 0.2 eV narrower than measured on average, and it can be 1 eV narrower in an ionic crystal.", "Coordinates of k are in the reciprocal axes of the conventional cell."], "structure": {"cell": {"a": 6.775, "c": 7.517}, "sites": [["Cs", "1a", 0, 0, 0], ["Na", "1d", "1/3", "2/3", 0.5], ["Se", "1f", "2/3", "1/3", 0.5], ["Cl", "6l", 0.3837, 0.0369, 0.6876]], "relaxed_in": "r²SCAN+rVV10", "starting_structure": "a calculated one from the Alexandria database"}, "values": {"band_gap_eV": 3.93, "gap_type": "indirect", "valence_top_at": "A", "conduction_bottom_at": "near k = (0.33, 0.33, 0.33)", "least_direct_gap_eV": 4.04, "least_direct_gap_at": "L", "band_gap_with_spin_orbit_eV": 3.79, "least_direct_gap_with_spin_orbit_eV": 3.88}, "ground_state": {"method": "r²SCAN+rVV10", "program": "dft", "energy_above_hull_meV_per_atom": 83, "band_gap_eV": 3.33, "magnetic_order": "none"}, "run_times": {"this_property": ["HSE06 single point with band energies (9 atoms, 3×3×3 k-mesh, bands at 5 k-points): 40 s on 16 vCPUs (Intel Xeon).", "r²SCAN+SOC single point with band energies (9 atoms, 3×3×3 k-mesh, with a search for the band edges over many further k-points): 14 s on 16 vCPUs (Intel Xeon).", "HSE06+SOC single point with band energies (9 atoms, 3×3×3 k-mesh, bands at 3 k-points): 3.3 min on 16 vCPUs (Intel Xeon).", "r²SCAN single point, 2 runs (9 atoms): 9 s (48 k-points) and 15 s (150 k-points) on 4 vCPUs (Intel Xeon).", "r²SCAN single point with band energies, 2 runs (9 atoms, 48 k-points): 8 s (bands at 16 k-points) and 11 s (bands at 34 k-points) on 4 vCPUs (AMD EPYC).", "Together these used 70 vCPU-minutes."]}}